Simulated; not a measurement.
{"series": "On fluorinated α-Al₂O₃(0001), with 15.3 F per nm², TiCl₄ hands one Cl after another to one Al atom", "what_changes": "the number that the atom has already", "about": "These values are gathered from the members' own records, and the series may have further members that aren't given here. A pair of members is compared in the methods that have both. The methods disagree on it if two put it in opposite orders, each by more than any stated margin, and it's otherwise too close to tell if one is within that margin. Signs are counted likewise. A percentage is null where the mean size is within the margin. Agreement between methods doesn't show that they're right.", "quantities": [{"quantity": "the adsorption energy, in eV", "methods_and_checks": ["A model of a step in thermal atomic layer etching. Materials and reagents are varied systematically, so this pair needn't be a known or workable etch. A star marks what is bound to the surface. Each gas is the one written molecule, though some would condense or form dimers, as those of Al and Ga do strongly. Plane-wave PAW DFT on slabs in the DFT code, with no zero-point terms. A learned potential proposed the structures, r²SCAN+rVV10 converged them, and any other method is a single point on those. This sort missed our check against the temperatures at which chlorosilanes begin to exchange Cl for F on fluoride powders, which tests only an order. Over 14 cases, the path's highest point over the free reagent in r²SCAN+rVV10 put 16 of 22 like pairs (73%) in the measured order, where the mark was 75% and chance gives 50%. No other reagent or sort of surface was tested. Si(CH₃)₄, which doesn't react, lay above SiCl₄ on 5 of the 5 fluorides that have both values, where the mark was 5 of 6. No single step's measured barrier was found. RPBE has no dispersion term, so can put a state that dispersion binds, as it does a large adsorbed molecule, far too high. The methods' agreement is therefore also counted without it. A search with twice the effort and another seed led DFT to a highest saddle or a product over 0.1 eV lower in 8 of 28 repeated cases (by up to 1.19 eV), and to another sort of outcome in 3. On bare oxides alone, it found a lower one in 4 of 7. "], "members": [{"member": "0", "note": "F* + TiCl₄ → Cl* + TiFCl₃. Its own record lists a doubt.", "r²SCAN+rVV10": -0.34, "HSE06-D3(BJ)": -0.5, "rev-vdW-DF2": -0.28, "RPBE": 0.19, "ωB97M-V": -0.37}, {"member": "1", "note": "F* + TiCl₄ → Cl* + TiFCl₃. Its own record lists a doubt.", "r²SCAN+rVV10": -0.36, "HSE06-D3(BJ)": -0.53, "rev-vdW-DF2": -0.31, "RPBE": 0.22, "ωB97M-V": -0.4}, {"member": "2", "note": "F* + TiCl₄ → Cl* + TiFCl₃. The forms with several ligands are from one search alone. Its own record lists a doubt.", "r²SCAN+rVV10": -0.36, "HSE06-D3(BJ)": -0.53, "rev-vdW-DF2": -0.31, "RPBE": 0.23, "ωB97M-V": -0.4}], "agreement": {"margin": 0.03, "all methods but RPBE": {"on_each_member's_sign": {"agree": 3, "disagree": 0}, "on_each_pair's_order": {"agree": 0, "disagree": 0, "too_close_to_tell": 3}}, "all methods": {"on_each_member's_sign": {"agree": 0, "disagree": 3}, "on_each_pair's_order": {"agree": 0, "disagree": 0, "too_close_to_tell": 3}}, "HSE06-D3(BJ) against r²SCAN+rVV10": {"on_each_member's_sign": {"agree": 3, "disagree": 0}, "on_each_pair's_order": {"agree": 0, "disagree": 0, "too_close_to_tell": 3}, "mean_difference": -0.167, "mean_absolute_difference_as_percent_of_the_mean_size": 47.2, "mean_absolute_difference_in_changes_between_members_as_percent_of_their_mean_size": null}, "rev-vdW-DF2 against r²SCAN+rVV10": {"on_each_member's_sign": {"agree": 3, "disagree": 0}, "on_each_pair's_order": {"agree": 0, "disagree": 0, "too_close_to_tell": 3}, "mean_difference": 0.0533, "mean_absolute_difference_as_percent_of_the_mean_size": 15.1, "mean_absolute_difference_in_changes_between_members_as_percent_of_their_mean_size": null}, "ωB97M-V against r²SCAN+rVV10": {"on_each_member's_sign": {"agree": 3, "disagree": 0}, "on_each_pair's_order": {"agree": 0, "disagree": 0, "too_close_to_tell": 3}, "mean_difference": -0.0367, "mean_absolute_difference_as_percent_of_the_mean_size": 10.4, "mean_absolute_difference_in_changes_between_members_as_percent_of_their_mean_size": null}, "RPBE against r²SCAN+rVV10": {"on_each_member's_sign": {"agree": 0, "disagree": 3}, "on_each_pair's_order": {"agree": 0, "disagree": 0, "too_close_to_tell": 3}, "mean_difference": 0.567, "mean_absolute_difference_as_percent_of_the_mean_size": 160.4, "mean_absolute_difference_in_changes_between_members_as_percent_of_their_mean_size": null}}}, {"quantity": "the reaction energy, in eV", "methods_and_checks": ["A model of a step in thermal atomic layer etching. Materials and reagents are varied systematically, so this pair needn't be a known or workable etch. A star marks what is bound to the surface. Each gas is the one written molecule, though some would condense or form dimers, as those of Al and Ga do strongly. Plane-wave PAW DFT on slabs in the DFT code, with no zero-point terms. A learned potential proposed the structures, r²SCAN+rVV10 converged them, and any other method is a single point on those. This sort missed our check against the temperatures at which chlorosilanes begin to exchange Cl for F on fluoride powders, which tests only an order. Over 14 cases, the path's highest point over the free reagent in r²SCAN+rVV10 put 16 of 22 like pairs (73%) in the measured order, where the mark was 75% and chance gives 50%. No other reagent or sort of surface was tested. Si(CH₃)₄, which doesn't react, lay above SiCl₄ on 5 of the 5 fluorides that have both values, where the mark was 5 of 6. No single step's measured barrier was found. RPBE has no dispersion term, so can put a state that dispersion binds, as it does a large adsorbed molecule, far too high. The methods' agreement is therefore also counted without it. A search with twice the effort and another seed led DFT to a highest saddle or a product over 0.1 eV lower in 8 of 28 repeated cases (by up to 1.19 eV), and to another sort of outcome in 3. On bare oxides alone, it found a lower one in 4 of 7. "], "members": [{"member": "0", "note": "F* + TiCl₄ → Cl* + TiFCl₃. The surface after is in the lowest form that was found with the ligand on that atom, and not the path's own. Its own record lists a doubt.", "r²SCAN+rVV10": 0.93, "rev-vdW-DF2": 0.9, "RPBE": 1.05, "HSE06-D3(BJ)": 0.81, "ωB97M-V": 0.83}, {"member": "1", "note": "F* + TiCl₄ → Cl* + TiFCl₃. The forms with several ligands are from one search alone. The surface after is in the lowest form that was found with the ligand on that atom, and not the path's own. r²SCAN+rVV10 chose that product, and in RPBE the path's own is lower. Its own record lists a doubt.", "r²SCAN+rVV10": 1.13, "rev-vdW-DF2": 1.07, "RPBE": 1.24, "HSE06-D3(BJ)": 0.98, "ωB97M-V": 1.01}, {"member": "2", "note": "F* + TiCl₄ → Cl* + TiFCl₃. The forms with several ligands are from one search alone. The surface after is in the lowest form that was found with the ligand on that atom, and not the path's own. r²SCAN+rVV10 chose that product, and in RPBE the path's own is lower. Its own record lists a doubt.", "r²SCAN+rVV10": 1.22, "rev-vdW-DF2": 1.15, "RPBE": 1.34, "HSE06-D3(BJ)": 1.06, "ωB97M-V": 1.09}], "agreement": {"margin": 0.03, "all methods but RPBE": {"on_each_member's_sign": {"agree": 3, "disagree": 0}, "on_each_pair's_order": {"agree": 3, "disagree": 0}}, "all methods": {"on_each_member's_sign": {"agree": 3, "disagree": 0}, "on_each_pair's_order": {"agree": 3, "disagree": 0}}, "rev-vdW-DF2 against r²SCAN+rVV10": {"on_each_member's_sign": {"agree": 3, "disagree": 0}, "on_each_pair's_order": {"agree": 3, "disagree": 0}, "mean_difference": -0.0533, "mean_absolute_difference_as_percent_of_the_mean_size": 4.9, "mean_absolute_difference_in_changes_between_members_as_percent_of_their_mean_size": 13.8}, "HSE06-D3(BJ) against r²SCAN+rVV10": {"on_each_member's_sign": {"agree": 3, "disagree": 0}, "on_each_pair's_order": {"agree": 3, "disagree": 0}, "mean_difference": -0.143, "mean_absolute_difference_as_percent_of_the_mean_size": 13.1, "mean_absolute_difference_in_changes_between_members_as_percent_of_their_mean_size": 13.8}, "ωB97M-V against r²SCAN+rVV10": {"on_each_member's_sign": {"agree": 3, "disagree": 0}, "on_each_pair's_order": {"agree": 3, "disagree": 0}, "mean_difference": -0.117, "mean_absolute_difference_as_percent_of_the_mean_size": 10.7, "mean_absolute_difference_in_changes_between_members_as_percent_of_their_mean_size": 10.3}, "RPBE against r²SCAN+rVV10": {"on_each_member's_sign": {"agree": 3, "disagree": 0}, "on_each_pair's_order": {"agree": 3, "disagree": 0}, "mean_difference": 0.117, "mean_absolute_difference_as_percent_of_the_mean_size": 10.7, "mean_absolute_difference_in_changes_between_members_as_percent_of_their_mean_size": 3.4}}}]}